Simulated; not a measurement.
{"formula": "Rb2PtAs2S6", "space_group": "P-3", "property": "effective masses", "method": {"name": "r²SCAN+rVV10 without spin–orbit coupling or phonons, as the bare bands' conductivity masses, averaged over each edge's carriers at 300 K", "program": "The DFT code and BoltzTraP2 26.3.1"}, "notes": ["A carrier's mass is the harmonic mean over directions.", "The distance to the next band is the least at one k-point, among the states within 0.1 eV of the edge.", "Spin–orbit coupling on its heavy atoms can change the masses markedly."], "caution": "Some of these results are doubtful; see the notes after them.", "values": {"electron_mass_mₑ": 1.1, "electron_masses_by_direction_mₑ": {"in the ab plane": 0.75, "along c": 21}, "electron_density_of_states_mass_mₑ": 4.4, "effective_density_of_conduction_states_at_300_K_per_cm3": 2.3e+20, "conduction_bottom_at": "M", "distance_to_the_next_conduction_band_eV": 0.75, "hole_mass_mₑ": 1.8, "hole_masses_by_direction_mₑ": {"in the ab plane": 1.5, "along c": 3.0}, "hole_density_of_states_mass_mₑ": 1.9, "effective_density_of_valence_states_at_300_K_per_cm3": 6.6e+19, "valence_top_at": "A", "distance_to_the_next_valence_band_eV": 0.49}, "structure": {"cell": {"a": 6.533, "c": 7.361}, "sites": [["Rb", "2d", "1/3", "2/3", 0.4124], ["Pt", "1a", 0, 0, 0], ["As", "2d", "1/3", "2/3", 0.9556], ["S", "6g", 0.1164, 0.3273, 0.7978]], "relaxed_in": "r²SCAN+rVV10", "starting_structure": "a calculated one, made by putting other elements into a structure from the Materials Project or the Crystallography Open Database and relaxing it with the learned potential PET-OMat"}, "ground_state": {"method": "r²SCAN+rVV10", "program": "dft", "energy_above_hull_meV_per_atom": 8, "magnetic_order": "none"}, "notes_on_the_results": {"notes": ["The gap of these bands, 0.97 eV, is well under HSE06's with spin–orbit coupling, 1.67, so their edges may be other states than the real ones, or have other shapes.", "The remaining notes are on the crystal's structure and ground state.", "At its size, the gap in r²SCAN+rVV10 is typically 20 to 40% too narrow, by our tests, and can be under half the real one."], "on_the_method": {"known_error": "These bands' gap is far from HSE06's, which our tests don't cover, and a light band's mass can then be off by a factor of two or more."}}, "run_times": {"this_property": ["r²SCAN+rVV10 single point with band energies, 5 runs (11 atoms, 5×5×5 k-mesh): from 5 s (bands at 44 k-points) to 21 s (bands at 320 k-points) on 16 vCPUs, summing to 61 s.", "BoltzTraP2, band interpolation and Boltzmann transport (11 atoms, 3 bands, 552 irreducible k-points): 5 s on 4 vCPUs (AMD EPYC).", "Together these used 17 vCPU-minutes."]}}